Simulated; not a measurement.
{"formula": "SrCO3", "space_group": "Pnma", "property": "relaxed structure and formation energy", "method": {"name": "r²SCAN", "program": "dft", "known_error": "On oxides and halides in our tests, it missed measured formation enthalpies by 0.07 eV per atom and volumes by 1% on average. Its competing phases and elements may have used one too. Put on one zero, their energies agreed within 0.13 meV per atom in nine of ten, but about one magnetic run in fifty ended in another state."}, "notes": ["A learned potential took the relaxation's first steps, and DFT finished it. No distortion of lower symmetry was looked for, except any that an order of spins or orbitals brings, so the crystal may be unstable against one.", "The hull is built from a list of measured and predicted phases of these elements, in the same method. Most of those were relaxed by a learned potential and then loosely by DFT, which in a few left the potential's cell as it was.", "A label such as O1 counts that element's sites, in the structure's order.", "The gap in r²SCAN is typically 20 to 30% too narrow, by our tests."], "structure": {"cell": {"a": 5.987, "b": 5.114, "c": 8.434}, "sites": [["Sr", "4c", 0.2434, 0.25, 0.0837], ["C", "4c", 0.087, 0.25, 0.7416], ["O", "4c", 0.0963, 0.25, 0.5894], ["O", "8d", 0.0876, 0.0321, 0.8183]], "relaxed_in": "r²SCAN", "before_relaxation": {"source": "a measured one from the Crystallography Open Database", "space_group": "Pnma", "cell": {"a": 6.02, "b": 5.093, "c": 8.376}, "sites": [["Sr", "4c", 0.2417, 0.25, 0.0841], ["C", "4c", 0.08, 0.25, 0.742], ["O", "4c", 0.095, 0.25, 0.587], ["O", "8d", 0.088, 0.031, 0.819]]}}, "values": {"formation_energy_eV_per_atom": -2.464, "energy_above_hull_meV_per_atom": 0, "cohesive_energy_eV_per_atom": 6.05, "band_gap_eV": 5.14, "gap_is_direct": false, "least_direct_gap_eV": 5.16, "density_g_per_cm3": 3.8, "volume_Å3_per_atom": 12.91, "magnetic_order": "none", "dimensions_of_bonding": 3, "is_polar": false, "nearest_neighbours_Å": {"C–O": 1.29, "Sr–O": 2.57}, "neighbours": {"Sr": "9 O at 2.57 to 2.73 Å", "C": "3 O at 1.29 Å", "O1": "1 C at 1.29 Å and 3 Sr (1 at 2.57 and 2 at 2.73 Å)", "O2": "1 C at 1.29 Å and 3 Sr (1 at 2.59, 1 at 2.65 and 1 at 2.67 Å)"}, "shortest_distances_of_other_pairs_Å": {"Sr–C": 3.03}, "lowest_mixture_of_other_formulas": [{"formula": "CO2", "space_group": "Pa-3", "share_of_atoms": 0.6, "formation_energy_eV_per_atom": -1.365, "structure_is_from": "the Materials Project"}, {"formula": "SrO", "space_group": "Fm-3m", "share_of_atoms": 0.4, "formation_energy_eV_per_atom": -2.976, "structure_is_from": "the Materials Project"}], "energy_above_that_mixture_meV_per_atom": -455}, "measured": ["Measured at an unlisted temperature: a = 6.020 Å, b = 5.093 Å and c = 8.376 Å (Pannhorst and Löhn, Zeitschrift für Kristallographie 131, 455, 1970; COD 9008198). The relaxed volume is 0.6% larger. In the measured cell, the relaxed fractional coordinates put every atom within 0.05 Å of its measured place.", "The measured bulk modulus is 64 ± 4 GPa, at room temperature, by Brillouin spectroscopy, on single crystals (Biedermann et al., High Pressure Research, 2017).", "The measured isotropic shear modulus is 31 GPa, at room temperature, by Brillouin spectroscopy, on single crystals (Biedermann et al., High Pressure Research, 2017).", "The measured longitudinal speed of sound is 5.3 ± 0.3 km/s, at room temperature, by Brillouin spectroscopy, on single crystals (Biedermann et al., High Pressure Research, 2017).", "The measured transverse speed of sound is 2.8 km/s, at room temperature, by Brillouin spectroscopy, on single crystals (Biedermann et al., High Pressure Research, 2017).", "The measured heat capacity is 17.3 J/(K·mol of atoms), at 298.15 K, by calorimetry (Gurevich, Geochemistry International, 2001).", "The measured standard entropy is 20 J/(K·mol of atoms), at 298.15 K, from the measured heat capacity (Gurevich, Geochemistry International, 2001).", "The measured highest Raman-active phonon that isn't an LO mode is 1546 cm⁻¹, by Raman spectroscopy, on a natural single crystal (Martens et al., American Mineralogist, 2004).", "The measured static permittivity is 8.85, at 298 K, by dielectric measurement at 200 kHz (quoted by Young and Frederikse, Journal of Physical and Chemical Reference Data, 1973).", "The measured quadrupole coupling of its Sr atoms is 8.4 MHz, for ⁸⁷Sr, by nuclear magnetic resonance, on a powder (Faucher, thesis, 2016).", "The measured isotropic chemical shift of its Sr atoms is 1 ± 5 ppm, relative to aqueous SrCl₂, by strontium-87 NMR, on a powder (Faucher, thesis, 2016).", "The measured asymmetry of the field gradient of its Sr atoms is 0.16, by nuclear magnetic resonance, on a powder (Faucher, thesis, 2016).", "The measured elastic constants include C₃₃ = 109.6 GPa, C₄₄ = 33.2 GPa and C₆₆ = 28.6 GPa, at room temperature, by Brillouin spectroscopy, on single crystals (Biedermann et al., High Pressure Research, 2017). In this crystal's measurements the axes have been renamed where needed, so that they should be the calculated cell's. The papers may name them otherwise.", "The measured elastic constant C₁₁ is 75.4 GPa, at room temperature, by inelastic x-ray scattering, on a twinned crystal (Nguyen-Thanh et al., Journal of Applied Crystallography, 2016). In this crystal's measurements the axes have been renamed where needed, so that they should be the calculated cell's. The papers may name them otherwise.", "Measured: density 3.7 g/cm³ (strontianite, 298 K).", "Measured: density 3.7 g/cm³ (288 to 298 K).", "Measured: formation enthalpy -1220.1 kJ/mol (298 K).", "Measured: formation enthalpy -1235 kJ/mol.", "Measured: volume 12.95 Å³/atom (diffraction).", "Measured: volume 12.76 Å³/atom (diffraction)."], "notes_on_the_results": {"notes": ["Through its 9 O, Sr shares edges with 6 Sr and 3 C, and corners with 6 Sr and 3 C. Through its 3 O, C shares edges with 3 Sr, and corners with 3 Sr.", "The formation energy is relative to fcc Sr (ferromagnetic in r²SCAN, unlike the real metal; the moments lower that metal by about 8 meV per Sr atom), graphite and O₂ molecules.", "Another structure of this formula, one built by analogy in space group P2_1/m, lies 18 meV per atom above the crystal.", "The relaxed crystal is itself among the listed phases, one from the Materials Project, and the Materials Project or the COD lists a sample in its space group.", "No moments survive from a start with parallel spins.", "The band gap is indirect, from the zone-boundary point k = (0.5, 0, 0) to Γ. The least direct gap lies at Γ. Here k is in the reciprocal axes of the conventional cell."]}, "run_times": {"relaxation_and_ground_state": ["r²SCAN single point, 2 runs (20 atoms): 9 s (36 k-points, spin-polarised) and 12 s (160 k-points) on 4 vCPUs (AMD EPYC).", "r²SCAN relaxation (20 atoms, 36 k-points, 5 steps): 11 s on 4 vCPUs (Intel Xeon).", "r²SCAN single point with band energies (20 atoms, 36 k-points, bands at 71 k-points): 11 s on 16 vCPUs (AMD EPYC).", "r²SCAN single point with band energies (20 atoms, 36 k-points, bands at 15 k-points): 8 s on 4 vCPUs (AMD EPYC).", "Together these used 5.6 vCPU-minutes."]}}